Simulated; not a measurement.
{"formula": "BaAg2In3", "space_group": "C2/m", "property": "relaxed structure and formation energy", "method": {"name": "r²SCAN", "program": "dft", "known_error": "On alloys and other crystals with few anions or none in our tests, it missed measured formation enthalpies by 0.05 eV per atom and volumes by 1.5% on average. Its competing phases and elements may have used any of our builds. Put on one zero, their energies agreed within 0.13 meV per atom in nine of ten, but about one magnetic run in fifty ended in another state."}, "notes": ["A learned potential took the relaxation's first steps, and DFT finished it. No distortion of lower symmetry was looked for, except any that an order of spins or orbitals brings, so the crystal may be unstable against one.", "The hull is built from a list of measured and predicted phases of these elements, in the same method. Most of those were relaxed by a learned potential and then loosely by DFT, which in a few left the potential's cell as it was.", "In our tests the cohesive energies of 22 transition metals missed by 0.4 eV per atom on average, and a compound carries its elements' errors in proportion.", "The states at the Fermi level are averaged over about 0.1 eV.", "A label such as Ba1 counts that element's sites, in the structure's order.", "The formation energy is relative to bcc Ba, fcc Ag and tetragonal In.", "Our list of phases has no other structure of this formula, so none was compared."], "values": {"formation_energy_eV_per_atom": -0.351, "energy_above_hull_meV_per_atom": 41, "cohesive_energy_eV_per_atom": 2.85, "band_gap_eV": 0.0, "states_at_fermi_level_per_eV_per_atom": 0.37, "unenhanced_sommerfeld_coefficient_mJ_per_K2_per_mol_of_atoms": 0.88, "density_g_per_cm3": 7.34, "volume_Å3_per_atom": 26.31, "magnetic_order": "none", "dimensions_of_bonding": 3, "is_polar": false, "nearest_neighbours_Å": {"Ag–In": 2.78, "Ba–Ag": 3.56}, "neighbours": {"Ba1": "6 Ag (4 at 3.56 and 2 at 3.59 Å) and 10 In (4 at 3.65, 2 at 3.90 and 4 at 3.99 Å)", "Ba2": "6 Ag (2 at 3.59, 2 at 3.64 and 2 at 3.69 Å) and 10 In at 3.61 to 4.14 Å", "Ag1": "6 In (1 at 2.82, 3 at 2.89 and 2 at 2.98 Å) and 3 Ba (1 at 3.59 and 2 at 3.69 Å)", "Ag2": "7 In at 2.78 to 3.03 Å, 1 Ag at 3.57 Å and 2 Ba at 3.59 Å", "Ag3": "5 In (2 at 2.88, 2 at 2.89 and 1 at 3.08 Å), 4 Ba (2 at 3.56 and 2 at 3.64 Å) and 1 Ag at 3.57 Å", "In1": "4 Ag (2 at 2.86 and 2 at 3.08 Å), 4 In at 3.11 Å and 4 Ba at 3.95 Å", "In2": "4 Ag (2 at 2.88 and 2 at 3.03 Å), 5 In (1 at 3.02, 2 at 3.11 and 2 at 3.50 Å) and 3 Ba (1 at 3.61, 1 at 3.90 and 1 at 3.96 Å)", "In3": "4 Ag (1 at 2.78, 1 at 2.89 and 2 at 2.91 Å), 3 In (1 at 3.02 and 2 at 3.18 Å) and 3 Ba (2 at 3.65 and 1 at 4.14 Å) [2 more In at 3.66 Å]", "In4": "4 Ag (1 at 2.82 and 3 at 2.89 Å), 1 In at 3.00 Å and 4 Ba (2 at 3.73 and 2 at 3.99 Å) [2 more In at 3.76 Å]", "In5": "4 Ag (2 at 2.89 and 2 at 2.98 Å), 5 In (1 at 3.00, 2 at 3.18 and 2 at 3.50 Å) and 3 Ba (2 at 3.65 and 1 at 3.83 Å) [distorted cuboctahedron]"}, "lowest_mixture_of_other_formulas": [{"formula": "BaAgIn3", "space_group": "I4mm", "share_of_atoms": 0.833, "formation_energy_eV_per_atom": -0.47, "structure_is_from": "OQMD"}, {"formula": "Ag", "share_of_atoms": 0.167}], "energy_above_that_mixture_meV_per_atom": 41}, "structure": {"cell": {"a": 18.49, "b": 4.662, "c": 11.415, "beta": 105.71}, "sites": [["Ba", "2a", 0, 0, 0], ["Ba", "4i", 0.1568, 0, 0.7033], ["Ag", "4i", 0.2011, 0, 0.1175], ["Ag", "4i", 0.3536, 0, 0.5399], ["Ag", "4i", 0.4753, 0, 0.222], ["In", "2d", 0, 0.5, 0.5], ["In", "4i", 0.0453, 0, 0.354], ["In", "4i", 0.2116, 0, 0.3751], ["In", "4i", 0.3329, 0, 0.0378], ["In", "4i", 0.3723, 0, 0.7991]], "relaxed_in": "r²SCAN", "before_relaxation": {"source": "a calculated one from the Alexandria database", "space_group": "C2/m", "cell": {"a": 18.658, "b": 4.718, "c": 11.508, "beta": 105.62}, "sites": [["Ba", "2a", 0, 0, 0], ["Ba", "4i", 0.1576, 0, 0.7023], ["Ag", "4i", 0.2004, 0, 0.1206], ["Ag", "4i", 0.3546, 0, 0.5393], ["Ag", "4i", 0.4723, 0, 0.2198], ["In", "2d", 0, 0.5, 0.5], ["In", "4i", 0.0441, 0, 0.3516], ["In", "4i", 0.2119, 0, 0.3776], ["In", "4i", 0.331, 0, 0.0373], ["In", "4i", 0.3746, 0, 0.7997]]}}, "notes_on_the_results": {"notes": ["The relaxed crystal is itself among the listed phases, one from Alexandria.", "No lower state came from starting with parallel spins."]}, "run_times": {"relaxation_and_ground_state": ["The learned potential PET-MAD, first guess at the structure, which DFT may not use (18 atoms): 11 s on 4 vCPUs (AMD EPYC).", "r²SCAN single point (18 atoms, 25 k-points, spin-polarised): 40 s on 4 vCPUs (Intel Xeon).", "r²SCAN single point, 4 runs (18 atoms): from 5 s (81 k-points, light settings) to 33 s (81 k-points, spin-polarised, light settings) on 16 vCPUs, summing to 76 s.", "r²SCAN relaxation, 2 runs (18 atoms): 38 s (225 k-points, 4 steps) and 46 s (96 k-points, 6 steps) on 16 vCPUs (Intel Xeon).", "r²SCAN single point with band energies (18 atoms, 120 k-points, bands at 138 k-points): 37 s on 16 vCPUs (AMD EPYC).", "Together these used 56 vCPU-minutes."]}}